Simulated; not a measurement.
{"formula": "La6Ti3O5Se9", "space_group": "C2/m", "property": "surface energy and work function", "of": {"face": "(2 0 1)", "terminations": ["half a plane of Se, with Ti at 0.51 Å beneath it as cut", "half a plane of Se, with La at 0.15 Å beneath it as cut"]}, "method": {"name": "r²SCAN on a slab", "program": "dft", "known_error": "In our r²SCAN tests on four faces of Fe and Ni, work functions were 0.25 to 1.0 eV too low, and Fe's mean surface energy matched measurement; other magnets' are untested."}, "notes": ["The slab was started in the crystal's magnetic order, and no other was tried at the face.", "The surface stress is rough: in our test on one face of a metal, it went from 0.8 to 1.9 N/m with the mesh and the thickness.", "The moments are sizes, for each element's outermost atoms, however deep those lie. Each is within a sphere whose radius is about 0.4 of its atom's shortest bond, so a change in that bond at the face changes the value by that alone.", "The cut leaves half of one plane on each side, and a face that ends in a whole plane can have very different values.", "The cut breaks 12.6 La–Se (3.05 to 3.74 Å), 1.9 La–O (2.52 Å), 1.9 Ti–Se (2.71 Å) and 1.0 Ti–O (1.91 Å) bonds per nm², for the two new faces together.", "The slab's two sides differ, so its energy and stress are their means, and any pair of numbers is in the order of the terminations.", "The slab is bare and stoichiometric. A learned potential (PET-OMat) chose its cut and starting positions, from which r²SCAN relaxed it, with its middle held. A reconstruction may have been missed, and no other thickness was tried.", "The remaining notes are on the crystal's structure and ground state.", "Without a U, r²SCAN can turn an insulating sulfide or selenide with moments into a metal, as r²SCAN did GaV₄S₈ in our tests, though most such metals had no gap in HSE06 either.", "r²SCAN can give a metal moments that are too large, or that the real one lacks, and can choose the wrong order."], "values": {"mean_surface_energy_J_per_m2": 0.69, "work_function_eV": [3.97, 3.18], "mean_tensile_surface_stress_averaged_over_directions_N_per_m": 0.4, "outer_atoms_move_out_from_slab_middle_A": [{"Se": 0.06}, {"Se": 0.1}], "moment_within_spheres_of_topmost_atoms_μB": [{"Ti": 0.23}, {"Ti": 0.01}], "their_moment_within_spheres_in_the_crystal_μB": [{"Ti": 0.42}, {"Ti": 0.15}]}, "structure": {"cell": {"a": 44.347, "b": 3.981, "c": 11.156, "beta": 96.85}, "sites": [["La", "4i", 0.0371, 0, 0.7451], ["La", "4i", 0.1375, 0, 0.6555], ["La", "4i", 0.2883, 0, 0.9937], ["La", "4i", 0.289, 0, 0.541], ["La", "4i", 0.3879, 0, 0.9831], ["La", "4i", 0.4597, 0, 0.7478], ["Ti", "2a", 0, 0, 0], ["Ti", "2d", 0, 0.5, 0.5], ["Ti", "4i", 0.1423, 0, 0.3465], ["Ti", "4i", 0.2307, 0, 0.7402], ["O", "4i", 0.0126, 0, 0.1723], ["O", "4i", 0.1726, 0, 0.4666], ["O", "4i", 0.2324, 0, 0.9176], ["O", "4i", 0.2346, 0, 0.5705], ["O", "4i", 0.4887, 0, 0.3293], ["Se", "4i", 0.0401, 0, 0.4737], ["Se", "4i", 0.0909, 0, 0.1893], ["Se", "4i", 0.1559, 0, 0.9411], ["Se", "4i", 0.2283, 0, 0.2353], ["Se", "4i", 0.3099, 0, 0.2828], ["Se", "4i", 0.3368, 0, 0.7725], ["Se", "4i", 0.3858, 0, 0.5469], ["Se", "4i", 0.4071, 0, 0.2504], ["Se", "4i", 0.4602, 0, 0.0289]], "relaxed_in": "r²SCAN", "starting_structure": "a calculated one from the Materials Project", "slab": {"atoms": 92, "thickness_A": 18.9, "surface_cell": {"a": 3.98, "b": 26.06, "gamma": 85.6}}}, "ground_state": {"method": "r²SCAN", "program": "dft", "energy_above_hull_meV_per_atom": 9, "magnetic_order": "ferrimagnetic", "kind_of_order_is_decided_in_this_method": false}, "notes_on_the_results": {"notes": ["Another cut of this face gives 0.74 J/m², as the mean of its two sides.", "The remaining notes are on the crystal's structure and ground state.", "The magnetic order is undecided, since a search that included doubled cells couldn't be completed, and an order in one may lie lower. Within the cell too, the lowest states are too close to rank with confidence."]}, "run_times": {"this_property": ["The learned potential PET-OMat, first guess at the structure, which DFT may not use (46 atoms): 14 s on 4 vCPUs (Intel Xeon).", "The learned potential PET-OMat, screening and relaxations of candidate slabs, 3 runs (at most 96 atoms): from 3.4 min (1 face) to 8.8 min (10 faces) on 16 vCPUs, summing to 16 min.", "r²SCAN relaxation in a fixed cell, 2 runs (46 atoms, spin-polarised, cell with vacuum): 5.5 min (40 k-points, 6 steps) and 6.8 min (20 k-points, 7 steps) on 16 vCPUs (AMD EPYC).", "r²SCAN relaxation in a fixed cell, 3 runs (92 atoms, 20 k-points, spin-polarised, cell with vacuum): from 9.9 min (7 steps) to 15 min (6 steps) on 32 vCPUs (AMD EPYC), summing to 35 min.", "r²SCAN single point, 6 runs (spin-polarised): from 4.8 min (46 atoms, 70 k-points, cell with vacuum) to 12 min (92 atoms, 105 k-points) on 16 vCPUs, summing to 43 min.", "r²SCAN single point, 3 runs (92 atoms, spin-polarised, cell with vacuum): from 7.7 min (35 k-points) to 30 min (42 k-points) on 32 vCPUs, summing to 58 min.", "Together these used 68 vCPU-hours.", "These runs were for 5 cuts of its faces together."]}}